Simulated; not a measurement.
{"formula": "Y4GaSbTe2", "space_group": "P2/m", "property": "orbital make-up of the electronic states", "method": {"name": "r²SCAN+rVV10, with Löwdin's projections of the states", "program": "our DFT code", "known_error": "In our tests on 61 crystals, our DFT code and VASP agreed within 0.05 eV on a centre and 1 point on a share nine times in ten, but another choice of orbitals often changes a share by 10 to 60% of itself, and typically moves a centre by 0.1 eV, or by 0.3 for an early metal's d and 0.7 for a metal's p."}, "notes": ["Our DFT code projects the states on free atoms' orbitals, made orthogonal by Löwdin's method, and our own script averages over energy, so counts and shares are approximate.", "A shell's centre is the mean energy of the middle 80% of its filled states, over all its element's atoms, and its marks are the means around their 10% and 90% points. Its count includes its share of the bonds, so a formally empty shell has one too.", "Energies are from the Fermi level, and states are counted down to −17 eV. A shell may have gaps between its marks, so its centre is a mean and needn't be a level. Weight in a distant band can pull a mark far out, and the centre too.", "Densities of states are of both spins, and are converged to about 5%, except beside narrow peaks and in dips. Those at the Fermi level are averaged over about 0.1 eV, so beside a steep edge they take in its tail.", "The rest of the states lies in shells that aren't named, such as most elements' outer s, or in no orbital, as between the atoms. Most metals' empty p shells aren't projected on, so their neighbours' counts and shares take in part of that weight.", "The d shell of Y is wide enough to take in part of the neighbours' states, so its weight in the filled states and at the Fermi level can be too high.", "These states are calculated without spin–orbit coupling, which would split Sb 5p and Te 5p."], "structure": {"cell": {"a": 7.517, "b": 4.247, "c": 7.557, "beta": 108.71}, "sites": [["Y", "2m", 0.2432, 0, 0.7697], ["Y", "2n", 0.2342, 0.5, 0.2293], ["Ga", "1a", 0, 0, 0], ["Sb", "1e", 0.5, 0.5, 0], ["Te", "1f", 0, 0.5, 0.5], ["Te", "1g", 0.5, 0, 0.5]], "relaxed_in": "r²SCAN+rVV10", "starting_structure": "a calculated one from the Alexandria database"}, "values": {"filled_shells": {"Y 4d": {"electrons_per_atom": 2.0, "centre_eV": -2.52, "lower_mark_eV": null, "upper_mark_eV": -0.4}, "Ga 4s": {"electrons_per_atom": 1.2, "centre_eV": -5.84, "lower_mark_eV": -6.3, "upper_mark_eV": -4.1}, "Ga 4p": {"electrons_per_atom": 2.6, "centre_eV": -0.97, "lower_mark_eV": -3.2, "upper_mark_eV": -0.4}, "Sb 5s": {"electrons_per_atom": 1.5, "centre_eV": -9.56, "lower_mark_eV": -9.8, "upper_mark_eV": -8.7}, "Sb 5p": {"electrons_per_atom": 3.9, "centre_eV": -2.6, "lower_mark_eV": -4.0, "upper_mark_eV": -1.6}, "Te 5s": {"electrons_per_atom": 1.6, "centre_eV": -12.14, "lower_mark_eV": -12.5, "upper_mark_eV": -11.5}, "Te 5p": {"electrons_per_atom": 4.6, "centre_eV": -3.78, "lower_mark_eV": -4.9, "upper_mark_eV": -2.5}}, "states_at_the_fermi_level_per_eV_per_atom": 0.25, "mean_states_per_eV_per_atom_in_ranges_from_the_fermi_level": {"−1.5 to 0 eV": 0.5, "−0.3 to 0 eV": 0.3, "0 to 0.3 eV": 0.21, "0 to 1.5 eV": 0.38}, "shares_at_the_fermi_level_percent": {"Y 4d": 65, "Ga 4p": 23, "Te 5p": 5, "Sb 5p": 3, "the rest": 3}, "states_at_the_fermi_level_per_eV_per_atom_of_its_element": {"Y 4d": 0.33, "Ga 4s": 0.001, "Ga 4p": 0.47, "Sb 5s": 0.001, "Sb 5p": 0.06, "Te 5s": 0.001, "Te 5p": 0.054}}, "ground_state": {"method": "r²SCAN+rVV10", "program": "our DFT code", "energy_above_hull_meV_per_atom": 27, "magnetic_order": "none"}, "notes_on_the_results": {"notes": ["Part of Y 4d lies far down, among the s bands, which pull its lower mark down to −7.5 eV, so that isn't given as a value.", "Within 1.5 eV of the Fermi level the density of states, per eV and atom and averaged over about 0.1 eV, is highest (0.87) at −0.60 eV. It stays above half of that from −1.18 to −0.38 eV. Within 1.5 eV of the Fermi level it is lowest (0.18) at +0.15 eV."]}, "run_times": {"this_property": ["Our DFT code, r²SCAN+rVV10 single point with density of states (8 atoms, 225 k-points, 1,296-point k-mesh for the density of states): 39 s on 16 vCPUs (AMD EPYC)."]}}